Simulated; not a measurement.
{"material": "amorphous SiO₂/largely crystalline HfO₂ with an oxide layer of 75% Sn and 25% Ag", "family": "dipole layers between amorphous silica and largely crystalline hafnia", "design": {"dopant": "Sn", "codopant": "Ag", "share": 25}, "added_cations_1e14_per_cm2": {"Ag": 1.81, "Sn": 5.44}, "method": "Learned potentials made this structure. NEP89 quenched the two films, and PET-MAD relaxed them, and then, with every mass set to 25 u, melted the middle of the stack at 5000 K, held it at 3200 K for 4.5 ps, cooled it to 1400 K in 9 ps and then to 100 K, and relaxed it. r²SCAN in our DFT code at 500 eV (PAW, Γ point, dipole correction) then relaxed it for up to 12 steps, towards 0.12 eV/Å. Atoms tagged 0 stayed where the potentials put them, and those tagged 2 moved as one body. The undoped stacks' and crystalline oxides' values were calculated beforehand in our DFT code, with the same PAW files. A threshold shift is the vacuum step of a blank, which is the same stack with a layer of HfO₂, less this stack's.", "check_against_measurements": {"summary": "This method missed its check against measured shifts twice. At first, against the stack with no layer, only three of La, Al, Y, Mg and Sc had the right sign, where four were asked. The blank was brought in after that, and Ti, Ta, Sr and three lanthanides were tried, the last with Y standing in for them in the melt. Differences between layers were then 0.32 V off (root mean square), where 0.25 was allowed and predicting no change gives 0.44. Against the blank, ten of the 11 shifts were too negative, and two of the three measured as positive weren't reproduced. The most negative shift was about twice the largest reported for it, and for the four new elements with negative measured shifts, differences were no better than predicting none. So the check supports a large change's direction, and not its size. Most measured doses are unknown, and two values are inferred from abstracts. The other elements, and the gap, thickness and energy, are unchecked.", "properties": {"threshold shift": {"bar": "missed, with differences between layers 0.32 V off, where 0.25 was allowed and predicting no change gives 0.44, and two of three measured positive shifts not reproduced", "least_change_taken_as_resolved": "0.75 V"}}}, "limits": "There is no silicon channel, gate metal or fixed charge, and the layer was put at the interface by hand. The potentials have no explicit long-range electrostatics. PET-MAD's energies favour large dipoles more than r²SCAN's do, so it probably exaggerates differences between layers. The slab's free faces can set its gap. The melt's height is fixed by an assumed volume for each oxide, which the added thickness mostly repeats.", "zero_of_the_shifts": "The blank only adds HfO₂ to HfO₂, which should shift nothing, yet its vacuum step lies 0.26 ± 0.05 V from that of the stack with no layer, for an unknown cause. So the zero of these shifts is unsure by about that much, and those from the blank were mostly more negative than the measured ones. This layer's mean shift is negative from the blank and positive from the stack with no layer, so the calculation doesn't show which way it moves a threshold.", "cells": 116, "threshold_shift_V": {"mean": -0.268, "standard_error": 0.071}, "added_thickness_angstrom": {"mean": 2.583, "standard_error": 0.022}, "slab_gap_r2SCAN_plus_HSE06_opening_eV": {"mean": 3.072, "standard_error": 0.068}, "energy_per_cation_from_crystalline_oxide_eV": {"mean": 0.588, "standard_error": 0.033}, "single_cells_shifts_V": [0.03, -1.57, -0.95, -0.9, -0.48, -0.36, -1.28, -1.29, 0.57, 0.04, -1.1, -0.51, -0.16, -0.28, -0.97, -1.01, -0.93, 0.75, -0.52, -0.29, -0.91, 0.24, 0.0, 1.49, 0.42, -1.13, 0.26, 0.5, -0.22, 0.19, -0.7, 0.87, -0.41, -0.06, 0.25, -1.23, -0.29, 1.05, 0.01, 1.11, 0.53, -0.42, 0.39, 2.58, 1.1, 0.32, -1.89, -0.5, -0.73, -0.75, 0.22, -0.91, -0.63, -0.0, 0.34, -0.01, 0.31, 0.15, -1.18, -0.2, -0.05, -1.03, -0.7, 0.68, -0.86, -0.9, -0.76, 0.66, -0.24, -0.44, -1.64, -0.15, -0.5, 0.72, -2.35, -0.07, -0.57, -0.38, -1.14, 0.09, 0.25, -0.46, -0.88, 0.73, -0.99, -2.16, -0.03, -0.3, -0.5, -0.58, -0.88, -1.3, 0.21, 0.45, -0.44, -0.03, 0.46, -0.73, -1.68, -0.05, 0.33, -1.67, 0.1, -0.13, 0.15, -0.79, -0.64, 0.96, -0.12, 0.01, 0.16, 0.22, 0.14, -0.72, 0.69, -0.21], "report": "Means over 116 cells, each ± its standard error. Learned potentials melted, quenched and relaxed them, and r²SCAN relaxed their middles further.\nLeft out: 11 because the gap was under 0.2 eV; 1 because an atom of the melt reached an outer face.\nThreshold shift from the blank: −0.27 ± 0.07 V. Single cells scatter by 0.77 V, with quartiles of −0.77, −0.23 and +0.22 V.\nThat is a dipole of −0.10 ± 0.03 D for each added cation, counted positive where the hafnia's side is positive.\nFrom the stack with no layer, the shift would be +0.02 ± 0.09 V. The check against measurements didn't settle which zero is better. The two zeros give opposite signs here.\nFormal ionic charges on the same atoms, with no electronic screening, would give −1.25 ± 0.49 V from the blank.\nIn 4 of the cells, HSE06 at fixed atoms moves the shift by −0.04 ± 0.02 V. That isn't included.\nNo measured shift was compared for Ag.\nNo measured shift was compared for Sn.\nAg: effective coordination number 3.5, with Ag–O bonds of 2.35 Å. Of its oxygens, 49% also bind Si and 48% Hf. Its depths have a standard deviation of 1.8 Å.\nSn: effective coordination number 4.8, with Sn–O bonds of 2.02 Å. Of its oxygens, 37% also bind Si and 57% Hf. Its depths have a standard deviation of 2.0 Å.\nAgainst the stack with no layer, Si–O–Si bridges change by −1.9 ± 0.2 a cell, and oxygens on just one Si by +4.0 ± 0.5. Against the blank, whose HfO₂ itself opens about two bridges, they change by +0.1 ± 0.2 and −0.0 ± 0.4.\nCells with an O–O bond: 3.\nThickness added to the stack with no layer: +2.58 ± 0.02 Å. The melt was held 2.59 Å taller, by an assumed 35.6 Å³ for each added cation with its oxygen, so this thickness mostly repeats an input.\nGap of the whole slab: 3.07 ± 0.07 eV, against 5.09 in the blank. It is r²SCAN's mean of 1.96 eV, plus the 1.11 eV that HSE06 adds in 4 of the cells.\nIn r²SCAN the highest filled state lies 52% on O, 43% on Ag, with 9% in the two unmelted outer layers. In r²SCAN the lowest empty state lies 56% on O, 29% on Sn, 7% on Ag, with 2% in the two unmelted outer layers. A state's shares are as our DFT code divides it among the atoms, and another division would give other shares.\nEnergy to take in a cation from Ag₂O (space group 224, relaxed in r²SCAN in VASP) and SnO₂ (space group 136, relaxed in r²SCAN in VASP): +0.59 ± 0.03 eV. It includes what the fast quench leaves in the glass.\nr²SCAN's root mean square force on the melted atoms was 0.22 eV/Å before it relaxed them. The largest force left in a cell has a median of 0.10 eV/Å, and is at most 3.66.", "run_times": ["melt and quench of 2 cells with the learned potential PET-MAD, 64 runs (165 atoms): 2,189 to 5,012 s each on 4 vCPUs (AMD EPYC, Intel Xeon).", "r²SCAN relaxation in our DFT code, 127 runs (165 atoms): 136 to 1,533 s each on 16 vCPUs (AMD EPYC, Intel Xeon).", "HSE06 single point in our DFT code, 4 runs (165 atoms): 758 to 1,166 s each on 16 vCPUs (Intel Xeon)."]}